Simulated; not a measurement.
{"formula": "Cr2AsP", "space_group": "Pmmn", "property": "Bader charges", "method": {"name": "r²SCAN, with Bader's analysis of the density", "program": "our DFT code", "known_error": "In our tests on over 100 crystals, our DFT code's and VASP's mean charges of an element differed by 0.01 e in the median, and by about 0.3 e at most, in perchlorates, where our DFT code's match a calculation with all the electrons."}, "notes": ["A Bader charge is not an oxidation state: in a salt it's usually smaller, and in an alloy it also counts how the atoms share the space.", "Our own script averages the atoms' charges, and gives any maximum of the density on a bond between two like atoms of a non-metal or metalloid to those atoms.", "Electrons between the atoms, as in an electride, count as an atom's unless the density has a maximum there.", "The remaining notes are on the crystal's structure and ground state.", "r²SCAN can give a metal moments that are too large, or that the real one lacks, and can choose the wrong order.", "r²SCAN's large moments on Cr made several metals' volumes over 5% too large in our tests."], "caution": "The crystal's structure or ground state is in some doubt; see the notes after the results.", "structure": {"origin_choice": 2, "cell": {"a": 3.63, "b": 5.604, "c": 6.131}, "sites": [["Cr", "4e", 0.25, 0.001, 0.2299], ["As", "2a", 0.25, 0.25, 0.5825], ["P", "2b", 0.25, 0.75, 0.9069]], "relaxed_in": "r²SCAN", "starting_structure": "a calculated one from the Open Quantum Materials Database"}, "values": {"mean_charges_e": {"Cr": 1.03, "As": -0.91, "P": -1.16}, "mean_basin_volumes_Å3": {"Cr": 10.4, "As": 21.7, "P": 19.8}}, "ground_state": {"method": "r²SCAN", "program": "our DFT code", "energy_above_hull_meV_per_atom": 0, "magnetic_order": "antiferromagnetic"}, "notes_on_the_results": {"notes": ["The remaining notes are on the crystal's structure and ground state.", "The crystal's relaxation moved far from the starting structure."]}, "run_times": {"this_property": ["Our DFT code, r²SCAN single point with Bader charges (16 atoms, 360 k-points, spin-polarised): 33 s on 16 vCPUs (AMD EPYC)."]}}